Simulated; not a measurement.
{"formula": "CuAu2Br6", "space_group": "P2_1/c", "property": "Mössbauer parameters", "of": {"nucleus": "197Au"}, "method": {"name": "r²SCAN+rVV10", "program": "dft", "known_error": "Those of linear gold(I) were 11 to 38% too small, and those of square-planar gold(III) up to 1.9 mm/s off, most of all where the measured one is near zero. These runs use the DFT code's usual PAW data, as the ground state did."}, "notes": ["The hyperfine field rests on the calculated magnetic order, leaves out its orbital and dipolar parts, which can be as large, and isn't given as a value. It has hardly been tested at this nucleus, and may be several times off.", "Spin–orbit coupling is left out, which can move the gradients at and beside Au. In our tests it moved some heavy elements' by next to nothing, and Bi's in Bi₂Se₃ by over half.", "The gradients are those of the magnetic state, whose order, uneven filling of the orbitals or slight distortion can give a site a gradient or an asymmetry that the structure's symmetry forbids.", "The line was fitted to shifts from −1.47 to +2.45 mm/s, so one outside that range may be further off.", "The remaining notes are on the crystal's structure and ground state.", "r²SCAN binds monovalent Cu in halides too weakly against divalent Cu and the metal, by 0.3 to 0.5 eV for each Cu atom in our tests against measurement. So it makes the real CuCl, CuBr and CuI unstable, and halides with less Cu too stable.", "Without a U, r²SCAN+rVV10 can turn an insulating oxide or halide with moments into a metal.", "r²SCAN+rVV10 can give a metal moments that are too large, or that the real one lacks, and can choose the wrong order."], "caution": "The crystal's structure or ground state is in some doubt; see the notes after the results.", "values": {"sites": {"Au": {"isomer_shift_mm_per_s": null, "quadrupole_splitting_mm_per_s": 0.78, "Vzz_1e21_V_per_m2": 7.3, "asymmetry": 0.2, "Vzz_axis": "at 86° to its shortest bond (to Br)", "contact_hyperfine_field_T": null}}}, "structure": {"cell": {"a": 6.436, "b": 6.811, "c": 12.044, "beta": 113.55}, "sites": [["Cu", "2a", 0, 0, 0], ["Au", "4e", 0.3284, 0.1375, 0.8308], ["Br", "4e", 0.1028, 0.1926, 0.4351], ["Br", "4e", 0.2164, 0.677, 0.4091], ["Br", "4e", 0.4235, 0.0365, 0.2619]], "relaxed_in": "r²SCAN+rVV10", "starting_structure": "a calculated one from the Alexandria database"}, "ground_state": {"method": "r²SCAN+rVV10", "program": "dft", "energy_above_hull_meV_per_atom": 23, "magnetic_order": "antiferromagnetic", "kind_of_order_is_decided_in_this_method": false}, "notes_on_the_results": {"notes": ["The parameters are for atoms at rest. Velocities are for the γ ray of 77.3 keV. The splitting has the sign of eQVzz, for the ground level's tabulated quadrupole moment Q of +547 mb (Stone, IAEA, INDC(NDS)-0833, 2021).", "At Au the isomer shift comes out as −1.85 mm/s.", "At Au the calculation gives a contact hyperfine field of size 9.7 T.", "By Löwdin's projections in the DFT code, Au's d orbitals hold 9.57 electrons, and dxy + dx²−y² − (dxz + dyz)/2 − dz² is −0.31, with z along the axis of Vzz. These counts move charge from anions to cations, so they compare only between sites with like neighbours, and to about 0.03 electron. A positive imbalance makes Vzz more positive, but uneven p orbitals, which aren't counted, often outweigh it.", "The isomer shift is against a source in Pt, from the density at the nucleus by a straight line that is fitted to the measured shifts of 12 sites. It misses those by nearly a fifth of their range, so the shift isn't given as a value.", "The remaining notes are on the crystal's structure and ground state.", "The magnetic order is undecided, since the lowest states are too close to rank with confidence."]}, "run_times": {"this_property": ["r²SCAN+rVV10 single point with electric field gradients (18 atoms, 432 k-points, spin-polarised): 3.9 min on 16 vCPUs (Intel Xeon).", "r²SCAN+rVV10 single point with electric field gradients on a coarser k-mesh as a check (18 atoms, 192 k-points, spin-polarised): 61 s on 16 vCPUs (Intel Xeon).", "r²SCAN+rVV10 single point (18 atoms, 192 k-points, spin-polarised): 5.1 min on 16 vCPUs (Intel Xeon).", "Together these used 2.7 vCPU-hours."]}}